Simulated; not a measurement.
{"formula": "TaSe4Cl6", "space_group": "P-1", "property": "electric field gradients and quadrupole couplings", "method": {"name": "r²SCAN+rVV10", "program": "dft", "known_error": "In our tests on 74 crystals, none a known magnet or with a U, 83 quadrupole couplings lay typically 10% from the measured ones, but small ones can be far off, and in four salts with nearly degenerate d orbitals Fe's Mössbauer splittings were mostly 1.6 to 3 times too large."}, "notes": ["The gradients are for atoms at rest. Vzz is the tensor's principal value of largest size. A coupling is the size of eQVzz/h, for the isotope's tabulated quadrupole moment Q (Stone, IAEA, INDC(NDS)-0833, 2021). A site's number counts its element's sites in the structure's order.", "Spin–orbit coupling is left out, which can move the gradients at and beside Ta. In our tests it moved some heavy elements' by next to nothing, and Bi's in Bi₂Se₃ by over half.", "The gradients are those of the magnetic state, whose order, uneven filling of the orbitals or slight distortion can give a site a gradient or an asymmetry that the structure's symmetry forbids. Where it makes a site's atoms differ, the largest is given. An NQR line leaves out the hyperfine field of that order, which would split it.", "The remaining notes are on the crystal's structure and ground state.", "r²SCAN+rVV10 can choose the wrong magnetic order, or give one to a crystal that really has none."], "caution": "The crystal's structure or ground state is in some doubt; see the notes after the results.", "structure": {"cell": {"a": 7.254, "b": 7.231, "c": 8.786, "alpha": 57.45, "beta": 65.21, "gamma": 52.69}, "sites": [["Ta", "1a", 0, 0, 0], ["Se", "2i", 0.3628, 0.3998, 0.7046], ["Se", "2i", 0.3595, 0.784, 0.5056], ["Cl", "2i", 0.0168, 0.2121, 0.122], ["Cl", "2i", 0.1125, 0.6376, 0.2669], ["Cl", "2i", 0.3994, 0.8691, 0.8729]], "relaxed_in": "r²SCAN+rVV10", "starting_structure": "a calculated one from the Open Quantum Materials Database"}, "values": {"sites": {"Ta": {"Vzz_1e21_V_per_m2": -12.7, "asymmetry": 0.27, "isotope": "181Ta", "quadrupole_coupling_size_MHz": 977, "highest_NQR_line_MHz": 208}, "Se1": {"Vzz_1e21_V_per_m2": -59.0, "asymmetry": 0.35}, "Se2": {"Vzz_1e21_V_per_m2": -54.3, "asymmetry": 0.35}, "Cl1": {"Vzz_1e21_V_per_m2": 8.8, "asymmetry": 0.55, "Vzz_axis": "towards a neighbouring Ta", "isotope": "35Cl", "quadrupole_coupling_size_MHz": 17.4, "highest_NQR_line_MHz": 9.13}, "Cl2": {"Vzz_1e21_V_per_m2": 6.94, "asymmetry": 0.02, "Vzz_axis": "towards a neighbouring Ta", "isotope": "35Cl", "quadrupole_coupling_size_MHz": 13.7, "highest_NQR_line_MHz": 6.85}, "Cl3": {"Vzz_1e21_V_per_m2": 8.18, "asymmetry": 0.47, "Vzz_axis": "towards a neighbouring Ta", "isotope": "35Cl", "quadrupole_coupling_size_MHz": 16.2, "highest_NQR_line_MHz": 8.37}}}, "ground_state": {"method": "r²SCAN+rVV10", "program": "dft", "energy_above_hull_meV_per_atom": 37, "magnetic_order": "ferromagnetic", "kind_of_order_is_decided_in_this_method": false}, "notes_on_the_results": {"notes": ["By Löwdin's projections, Cl1's p orbital along the axis of Vzz holds 1.69 electrons, and the two across it 1.84 each on average; Cl2's p orbital along the axis of Vzz holds 1.71 electrons, and the two across it 1.82 each on average; Cl3's p orbital along the axis of Vzz holds 1.70 electrons, and the two across it 1.83 each on average. These counts move charge from anions to cations, so they compare only between sites with like neighbours, and to about 0.03 electron. In our tests an imbalance of under 0.2 electron followed the gradient poorly.", "The remaining notes are on the crystal's structure and ground state.", "The crystal's relaxation moved far from the starting structure.", "The magnetic order is undecided, since a rougher run with opposed spins, which are slight within the atomic spheres, ended near or below parallel spins and wasn't followed up.", "In r²SCAN+rVV10, a gap as narrow as this crystal's is often half the real one, or less."]}, "run_times": {"this_property": ["r²SCAN+rVV10 single point with electric field gradients (11 atoms, 144 k-points, spin-polarised): 48 s on 16 vCPUs (Intel Xeon).", "r²SCAN+rVV10 single point (11 atoms, 144 k-points, spin-polarised): 60 s on 16 vCPUs (Intel Xeon).", "Together these used 29 vCPU-minutes."]}}